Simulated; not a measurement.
{"formula": "VCo9Al2", "space_group": "P4/mmm", "property": "magnetic ground state among collinear orders", "method": {"name": "r²SCAN", "program": "dft", "known_error": "On metals of V to Ni other than oxides and halides in our tests, it told rightly whether a magnet has a net moment or is an antiferromagnet in 82 of 96, made strong magnets' net moments 14% too large on average, and gave moments to 13 of 22 that have no magnetic order. Its competing phases and elements may have used any of our builds. Put on one zero, their energies agreed within 0.13 meV per atom in nine of ten, but about one magnetic run in fifty ended in another state."}, "notes": ["The moments are spins alone, and a site's is that within a sphere whose radius is about 0.4 of its atom's shortest bond.", "A label such as Co1 counts that element's sites, in the structure's order.", "Moments that are too large can reverse the polarisation's sign, as they do in iron.", "r²SCAN puts the magnetic metals Cr, Fe and Co too low in energy beside many of their compounds, so one that has been made can seem unstable, most of all where that element is among its competing phases.", "In our tests r²SCAN made most magnetic metals' net moments too large, a few by over half. A weak moment can be several times too large, and even a large one may not be real."], "caution": "Some of these results are doubtful; see the notes after them.", "structure": {"cell": {"a": 3.567, "c": 10.697}, "sites": [["V", "1a", 0, 0, 0], ["Co", "1c", 0.5, 0.5, 0], ["Co", "2e", 0, 0.5, 0.5], ["Co", "2h", 0.5, 0.5, 0.3307], ["Co", "4i", 0, 0.5, 0.1631], ["Al", "2g", 0, 0, 0.332]], "relaxed_in": "r²SCAN", "starting_structure": "a guess, made by putting other elements into another crystal's structure, and relaxing or resizing it with learned potentials"}, "values": {"magnetic_order": "ferrimagnetic", "kind_of_order_is_decided_in_this_method": true, "net_moment_μB_per_formula_unit": 11.21, "magnetisation_T": 0.96, "site_moments_μB": {"V": -1.35, "Co1": 1.41, "Co2": 1.57, "Co3": 1.59, "Co4": 1.47, "Al": -0.07}, "spin_polarisation_at_fermi_level_percent": -40, "list_of_orders": [{"order": "the ground state's order (spins opposed in all of the Co4–V pairs at 2.50 Å, none of the Co2–Co2 pairs at 2.52 Å, none of the Co3–Co4 pairs at 2.53 Å, none of the Co2–Co3 pairs at 2.54 Å and none of the Co2–Co4 pairs at 3.60 Å)", "energy_meV_per_magnetic_atom": 0}, {"order": "spins opposed in all of the Co4–V pairs at 2.50 Å, none of the Co2–Co2 pairs at 2.52 Å, none of the Co3–Co4 pairs at 2.53 Å, all of the Co2–Co3 pairs at 2.54 Å and all of the Co2–Co4 pairs at 3.60 Å", "energy_meV_per_magnetic_atom": 19.4}, {"order": "spins opposed in all of the Co4–V pairs at 2.50 Å, none of the Co2–Co2 pairs at 2.52 Å, half of the Co3–Co4 pairs at 2.53 Å, half of the Co2–Co3 pairs at 2.54 Å and none of the Co2–Co4 pairs at 3.60 Å", "energy_meV_per_magnetic_atom": 41}]}, "ground_state": {"method": "r²SCAN", "program": "dft", "energy_above_hull_meV_per_atom": 120}, "notes_on_the_results": {"notes": ["By their coarse meshes of k-points, the list's energies can be several meV off.", "The polarisation is averaged over about 0.1 eV, and is negative since it favours the minority spin.", "Spins are opposed in all of the Co4–V pairs at 2.50 Å and in all of the Co1–V pairs at 2.52 Å.", "This is the lowest state found from 84 collinear starts. The list's distances and energies, per V or Co atom, are from rougher runs with fewer k-points, on the structure relaxed from parallel spins. Some spins of a parallel start turned over by themselves, so there is no relaxed parallel state to compare with. The list leaves out further states, from +42 up."]}}